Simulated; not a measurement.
{"formula": "Y2Cu2O5", "space_group": "Pnma", "property": "a calculation that gave no result", "of": {"calculation": "the dielectric response"}, "method": {"name": "the dielectric response, for the crystal as relaxed in r²SCAN", "program": "dft"}, "notes": ["Perturbation theory here doesn't take r²SCAN with spin. So this calculation moves atoms for the vibrations and the Born charges, and takes the electronic permittivity from HSE06, or failing that from PBEsol. It also repeats the whole in PBEsol, for comparison.", "The remaining notes are on the crystal's structure and ground state.", "A real form can lie above another if it is made at high pressure or temperature. DFT can also misrank two forms, as r²SCAN puts rutile above anatase, and hcp Co above bcc.", "r²SCAN can choose the wrong magnetic order, or give one to a crystal that really has none."], "caution": "The crystal's structure or ground state is in some doubt; see the notes after the results.", "structure": {"cell": {"a": 6.199, "b": 11.182, "c": 7.133}, "sites": [["Y", "8d", 0.2483, 0.0223, 0.1201], ["Cu", "4c", 0.4095, 0.25, 0.8811], ["Cu", "4c", 0.4301, 0.25, 0.352], ["O", "4c", 0.2509, 0.25, 0.1175], ["O", "8d", 0.0684, 0.5874, 0.3568], ["O", "8d", 0.0982, 0.588, 0.8882]], "relaxed_in": "r²SCAN", "starting_structure": "a measured one from the Crystallography Open Database"}, "ground_state": {"method": "r²SCAN", "program": "dft", "energy_above_hull_meV_per_atom": 47, "magnetic_order": "antiferromagnetic"}, "notes_on_the_results": {"notes": ["It was stopped before it finished.", "The remaining notes are on the crystal's structure and ground state.", "Another structure of this formula, a measured one (COD 1539599) in space group Pna2_1, lies 16 meV per atom below the crystal.", "Without a U, the gap in r²SCAN of a compound with moments on an open d shell can be several times too narrow."]}, "run_times": {"this_calculation": ["r²SCAN finite-difference Γ-point phonons with their ground state, unfinished (72 atoms, 40 k-points, spin-polarised): 13 h on 16 vCPUs (AMD EPYC)."]}}